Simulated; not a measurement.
{"formula": "C10H10CoN4O4", "space_group": "P2_1/c", "property": "Bader charges", "method": {"name": "r²SCAN+rVV10, with Bader's analysis of the density", "program": "our DFT code", "known_error": "In our tests on over 100 crystals, our DFT code's and VASP's mean charges of an element differed by 0.01 e in the median, and by about 0.3 e at most, in perchlorates, where our DFT code's match a calculation with all the electrons."}, "notes": ["Sites are numbered by element in the order of the structure's list, and are given only where an element's atoms differ by 0.05 e or more.", "A Bader charge is not an oxidation state: in a salt it's usually smaller, and in an alloy it also counts how the atoms share the space.", "Our own script averages the atoms' charges, and gives any maximum of the density on a bond between two like atoms of a non-metal or metalloid to those atoms.", "The remaining notes are on the crystal's structure and ground state.", "Without a U, the gap in r²SCAN+rVV10 of a compound with moments on an open d shell can be several times too narrow.", "r²SCAN+rVV10 can choose the wrong magnetic order, or give one to a crystal that really has none."], "caution": "The crystal's structure or ground state is in some doubt; see the notes after the results.", "structure": {"cell": {"a": 8.166, "b": 4.998, "c": 14.157, "beta": 122.14}, "sites": [["Co", "2a", 0, 0, 0], ["C", "4e", 0.0749, 0.0131, 0.6481], ["C", "4e", 0.2067, 0.1508, 0.7606], ["C", "4e", 0.388, 0.2331, 0.556], ["C", "4e", 0.4183, 0.7144, 0.3901], ["C", "4e", 0.4369, 0.6, 0.6476], ["O", "4e", 0.046, 0.6641, 0.9289], ["O", "4e", 0.0868, 0.7359, 0.1421], ["N", "4e", 0.2984, 0.0687, 0.0799], ["N", "4e", 0.3899, 0.0188, 0.8324], ["H", "4e", 0.1269, 0.1562, 0.803], ["H", "4e", 0.2328, 0.1442, 0.246], ["H", "4e", 0.2995, 0.688, 0.8885], ["H", "4e", 0.3051, 0.0672, 0.504], ["H", "4e", 0.4179, 0.7801, 0.6824]], "relaxed_in": "r²SCAN+rVV10", "starting_structure": "a measured one from the Crystallography Open Database"}, "values": {"mean_charges_e": {"Co": 1.44, "C": 0.78, "O": -1.27, "N": -1.33, "H": 0.12}, "charges_of_unlike_sites_e": {"C1": 1.76, "C2": 0.32, "C3": 0.41, "C4": 0.36, "C5": 1.06}, "mean_basin_volumes_Å3": {"Co": 9.6, "C": 8.1, "O": 14.3, "N": 11.5, "H": 5.0}}, "ground_state": {"method": "r²SCAN+rVV10", "program": "our DFT code", "energy_above_hull_meV_per_atom": 186, "magnetic_order": "ferromagnetic", "kind_of_order_is_decided_in_this_method": false}, "notes_on_the_results": {"notes": ["The remaining notes are on the crystal's structure and ground state.", "Its volume ends 5% smaller than in the measured structure from which it began. The calculation leaves out thermal and zero-point expansion.", "The magnetic order is undecided, since the lowest states are too close to rank with confidence."]}, "run_times": {"this_property": ["Our DFT code, r²SCAN+rVV10 single point with Bader charges (58 atoms, 96 k-points, spin-polarised): 84 s on 16 vCPUs (Intel Xeon)."]}}